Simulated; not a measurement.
{"material": "Ir(001) on Li₂CO₃(001) (zabuyelite structure)", "family": "metal films on oxides and halides", "design": {"metal": "Ir(001)", "substrate": "Li2CO3(001)"}, "interface": "Ir(001) on Li₂CO₃(001) (zabuyelite structure)", "metal_structure": "fcc", "model": "A clean film on a clean face, at 0 K. It is strained to a common cell with at least six of its atoms to a layer, and never to a smaller one or a multiple of that, even where the two lattices match, so it usually meets the face at many different sites. The work of adhesion is the work to part them, or twice the metal's surface energy if that is less. The contact angle follows from it by the Young–Dupré equation.", "method": "r²SCAN+rVV10 with PAW at 450 eV, in the DFT code. The learned potential PET-MAD searched for the face's reconstruction and the film's placing, and DFT relaxed the lowest that it found, with the ceramic's lower half held and the film's outer layers rigid. There is no dipole correction. Each material's crystal and surface energy, and an insulator's band edges, were calculated once beforehand, and aren't among this design's timed runs.", "check_against_measurements": {"summary": "The work of adhesion was compared with published wetting, mostly read at second hand (Harding 1970, Ogino 1973, Li 1992, Gladkikh 2015, and others). Nearly all is of liquid drops, whose works were divided by 0.78, the median ratio of the liquids' measured tensions to the calculated surface energies. On 46 pairs, changes were 0.73 J/m² off, against 0.84 for predicting none, but changes of substrate alone were no better than predicting none, and Fe, Co and Ni on silica came out about 1 J/m² too low. So the least change is supported only for a change of metal. A single contact angle, fitted to all pairs, does better, at 0.60. Pairs that reacted in the laboratory were left out, though some are allowed here, such as Ti on MgO. The angle was not scored, and the height and the barrier are unchecked. Three pairs that were found later, on Y₂O₃ and BaTiO₃, were missed by 0.4 to 0.6 J/m², and leave those figures nearly as they are. Only 16 of the listed crystals were compared, so the rest are unchecked, as are films of Sb, Bi and compounds.", "properties": {"work of adhesion": {"bar": "missed, with an error in a change of 0.73 J/m² where at most 0.45 was allowed, and 73% of signs right where 80% were needed", "least_change_taken_as_resolved": "0.8 J/m²"}}, "failed": {"a work of adhesion's change between two substrates": "an error in a change of 0.68 J/m², against a bar of 0.45 and 0.60 for predicting no change"}}, "known_limit": "The work to part is the strained film's, while the metal's surface energy is the unstrained one. The contact angle, the cap on the work of adhesion and any interface energy therefore mix the two, and may be biased where the strain changes the film's area by over 5%, as it does in this cell. The size of that bias wasn't calculated.", "caution": "Some of these results are doubtful; see the notes after them.", "work_of_adhesion_J_per_m2": 0.51, "work_to_part_J_per_m2": 0.51, "work_to_part_before_sides_relax_J_per_m2": 0.62, "work_to_part_by_PET_MAD_J_per_m2": 0.09, "given_back_as_sides_relax_J_per_m2": {"film": 0.03, "ceramic": 0.09}, "contact_angle_degrees": 149, "metal_surface_energy_J_per_m2": 3.55, "ceramic_surface_energy_mean_of_both_faces_J_per_m2": 0.36, "first_layer_above_highest_ceramic_atom_angstrom": 2.37, "first_layer_to_nearest_ceramic_atom": {"Ir–Li": {"least_angstrom": 2.88, "mean_angstrom": 3.27, "film_atoms": 15, "film_atoms_near_the_least": 8, "near_means_within_angstrom": 0.35}, "Ir–O": {"least_angstrom": 2.23, "mean_angstrom": 3.28, "film_atoms": 15, "film_atoms_near_the_least": 1, "near_means_within_angstrom": 0.35}, "Ir–C": {"least_angstrom": 3.07, "mean_angstrom": 3.63, "film_atoms": 15, "film_atoms_near_the_least": 5, "near_means_within_angstrom": 0.35}}, "in_the_top_angstrom_of_a_cell_of_the_bare_face": "3 O, 2 Li and 1 C", "area_angstrom2": 103.0, "film_principal_strains": [-0.0311, -0.0357], "angle_as_laid_between_film_shortest_in_plane_bond_and_face_shortest_repeat_degrees": 12.5, "k_mesh": [3, 2, 1], "electron_barrier_with_HSE06_edges_eV": 4.8, "ceramic_HSE06_gap_on_its_mesh_eV": 7.21, "barrier_range_over_the_middle_atoms_eV": 0.34, "barrier_definition": "The bulk's HSE06 conduction edge, lined up on the electrostatic potential at the slab's middle atoms, less the slab's r²SCAN+rVV10 Fermi level. The range is the span of those atoms' line-ups. That span is between single sites of a thin, relaxed slab, and isn't the mean's error. In 173 test designs the innermost atoms alone moved the mean by at most about 0.25 eV.", "bulk_HSE06_and_r2SCAN_edges_seconds_on_16_CPUs": 14, "crystals": ["Li₂CO₃ is indexed in C2/c, with a = 8.307 Å, b = 4.961 Å, c = 6.047 Å, β = 114.2°, as DFT relaxed it. It started from the Crystallography Open Database's entry 9009642, which PET-MAD relaxed first."], "structure_relaxed_by_PET_MAD": {"cell_angstrom": [[7.132, 4.259, 0.0], [-9.925, 8.518, 0.0], [0.0, 0.0, 28.592]], "elements": ["Li", "Li", "Li", "Li", "Li", "O", "O", "O", "O", "O", "C", "C", "C", "C", "C", "O", "O", "O", "O", "O", "O", "O", "O", "O", "O", "Li", "Li", "Li", "Li", "Li", "Li", "Li", "Li", "Li", "Li", "O", "O", "O", "O", "O", "C", "C", "C", "C", "C", "O", "O", "O", "O", "O", "O", "O", "O", "O", "O", "Li", "Li", "Li", "Li", "Li", "Li", "Li", "Li", "Li", "Li", "O", "O", "O", "O", "O", "C", "C", "C", "C", "C", "O", "O", "O", "O", "O", "O", "O", "O", "O", "O", "Li", "Li", "Li", "Li", "Li", "Li", "Li", "Li", "Li", "Li", "O", "O", "O", "O", "O", "C", "C", "C", "C", "C", "O", "O", "O", "O", "O", "O", "O", "O", "O", "O", "Li", "Li", "Li", "Li", "Li", "Ir", "Ir", "Ir", "Ir", "Ir", "Ir", "Ir", "Ir", "Ir", "Ir", "Ir", "Ir", "Ir", "Ir", "Ir", "Ir", "Ir", "Ir", "Ir", "Ir", "Ir", "Ir", "Ir", "Ir", "Ir", "Ir", "Ir", "Ir", "Ir", "Ir", "Ir", "Ir", "Ir", "Ir", "Ir", "Ir", "Ir", "Ir", "Ir", "Ir", "Ir", "Ir", "Ir", "Ir", "Ir", "Ir", "Ir", "Ir", "Ir", "Ir", "Ir", "Ir", "Ir", "Ir", "Ir", "Ir", "Ir", "Ir", "Ir", "Ir"], "positions_angstrom": [[-1.909, 10.845, 5.521], [0.635, 6.586, 5.521], [-4.203, 6.586, 5.521], [3.178, 2.327, 5.521], [-1.66, 2.327, 5.521], [-2.585, 12.568, 5.5], [-0.042, 8.308, 5.5], [-4.88, 8.308, 5.5], [2.502, 4.049, 5.5], [-2.336, 4.049, 5.5], [-4.296, 9.418, 5.733], [-1.753, 5.158, 5.733], [0.542, 9.418, 5.733], [0.791, 0.899, 5.733], [3.085, 5.158, 5.733], [-7.231, 6.263, 5.687], [2.445, 6.263, 5.687], [-2.393, 6.263, 5.687], [-4.937, 10.522, 5.687], [0.15, 2.003, 5.687], [-3.03, 9.427, 6.04], [-0.486, 5.168, 6.04], [-5.324, 5.168, 6.04], [-7.868, 9.427, 6.04], [4.352, 5.168, 6.04], [-6.618, 7.97, 6.153], [-4.075, 3.711, 6.153], [-1.78, 7.97, 6.153], [5.601, 3.711, 6.153], [0.763, 3.711, 6.153], [-2.769, 9.59, 8.017], [-0.225, 5.33, 8.017], [-5.063, 5.33, 8.017], [-7.607, 9.59, 8.017], [4.613, 5.33, 8.017], [-6.335, 8.151, 8.146], [-3.791, 3.892, 8.146], [-1.497, 8.151, 8.146], [5.884, 3.892, 8.146], [1.046, 3.892, 8.146], [-2.791, 12.398, 8.468], [-0.247, 8.139, 8.468], [-5.085, 8.139, 8.468], [2.296, 3.88, 8.468], [-2.542, 3.88, 8.468], [-2.132, 11.307, 8.451], [0.411, 7.048, 8.451], [-4.427, 7.048, 8.451], [2.955, 2.788, 8.451], [-1.883, 2.788, 8.451], [-4.503, 9.242, 8.811], [-1.959, 4.982, 8.811], [0.335, 9.242, 8.811], [0.584, 0.723, 8.811], [2.879, 4.982, 8.811], [-7.464, 6.793, 8.936], [2.212, 6.793, 8.936], [-2.626, 6.793, 8.936], [-5.169, 11.053, 8.936], [-0.082, 2.534, 8.936], [-4.113, 9.409, 10.763], [-1.566, 5.155, 10.766], [0.726, 9.429, 10.762], [0.95, 0.875, 10.808], [3.247, 5.151, 10.774], [-7.096, 6.979, 10.917], [2.598, 6.967, 10.898], [-2.238, 6.973, 10.901], [-4.775, 11.215, 10.915], [0.295, 2.689, 10.93], [-6.502, 8.079, 11.249], [-3.942, 3.812, 11.219], [-1.648, 8.079, 11.223], [5.708, 3.8, 11.29], [0.895, 3.794, 11.235], [-2.297, 9.174, 11.203], [0.265, 4.897, 11.167], [-4.583, 4.911, 11.179], [-7.15, 9.175, 11.245], [5.053, 4.89, 11.246], [-2.994, 12.316, 11.715], [-0.4, 8.067, 11.555], [-5.253, 8.065, 11.579], [2.137, 3.775, 11.596], [-2.699, 3.795, 11.571], [-1.7, 10.868, 11.761], [0.854, 6.605, 11.682], [-3.982, 6.61, 11.7], [3.422, 2.344, 11.748], [-1.454, 2.333, 11.733], [-2.678, 12.493, 13.749], [-0.09, 8.272, 13.544], [-4.943, 8.264, 13.582], [2.413, 4.026, 13.583], [-2.412, 3.98, 13.568], [-1.419, 11.035, 13.76], [1.139, 6.761, 13.672], [-3.708, 6.783, 13.693], [3.735, 2.598, 13.805], [-1.181, 2.468, 13.741], [-7.276, 6.826, 14.0], [2.402, 6.806, 13.966], [-2.437, 6.8, 13.953], [-4.973, 11.056, 14.218], [0.083, 2.533, 14.025], [-4.297, 9.994, 14.096], [-1.785, 5.703, 13.984], [-6.6, 5.743, 14.015], [0.75, 1.446, 14.147], [3.076, 5.721, 14.013], [-6.713, 7.956, 14.201], [-4.171, 3.672, 14.189], [-1.848, 7.913, 14.163], [5.508, 3.603, 14.749], [0.649, 3.664, 14.166], [-2.484, 9.627, 14.486], [0.008, 5.413, 14.402], [-4.808, 5.414, 14.431], [-7.364, 9.697, 14.521], [4.835, 5.44, 14.598], [3.384, 8.913, 17.296], [1.659, 6.916, 17.296], [7.084, 9.193, 17.314], [1.404, 10.611, 17.296], [-0.314, 8.626, 17.293], [5.104, 10.889, 17.289], [-0.593, 12.308, 17.293], [-2.284, 10.308, 17.297], [3.111, 12.596, 17.285], [-2.557, 14.041, 17.273], [-4.286, 12.021, 17.177], [1.105, 14.276, 17.293], [5.367, 7.211, 17.284], [-6.289, 13.753, 17.297], [-0.852, 16.013, 17.292], [5.232, 9.052, 19.205], [3.518, 7.063, 19.203], [1.8, 5.075, 19.21], [3.248, 10.754, 19.199], [1.531, 8.767, 19.201], [-0.183, 6.781, 19.206], [1.266, 12.457, 19.206], [-0.453, 10.469, 19.208], [-2.17, 8.48, 19.2], [-0.722, 14.162, 19.209], [-2.45, 12.176, 19.175], [-4.153, 10.199, 19.174], [-2.71, 15.86, 19.204], [-4.421, 13.867, 19.172], [-6.128, 11.892, 19.176], [3.383, 8.908, 21.175], [1.667, 6.921, 21.175], [7.083, 9.192, 21.175], [1.398, 10.612, 21.175], [-0.318, 8.624, 21.175], [5.098, 10.896, 21.175], [-0.587, 12.316, 21.175], [-2.303, 10.328, 21.175], [3.113, 12.6, 21.175], [-2.572, 14.02, 21.175], [-4.288, 12.032, 21.175], [1.128, 14.303, 21.175], [5.368, 7.205, 21.175], [-6.273, 13.736, 21.175], [-0.856, 16.007, 21.175], [5.233, 9.05, 23.092], [3.517, 7.063, 23.092], [1.801, 5.075, 23.092], [3.248, 10.754, 23.092], [1.532, 8.766, 23.092], [-0.184, 6.779, 23.092], [1.263, 12.458, 23.092], [-0.453, 10.47, 23.092], [-2.169, 8.482, 23.092], [-0.722, 14.161, 23.092], [-2.438, 12.174, 23.092], [-4.154, 10.186, 23.092], [-2.707, 15.865, 23.092], [-4.423, 13.878, 23.092], [-6.138, 11.89, 23.092]]}, "structure_relaxed_by_DFT": {"cell_angstrom": [[7.132, 4.259, 0.0], [-9.925, 8.518, 0.0], [0.0, 0.0, 28.592]], "elements": ["Li", "Li", "Li", "Li", "Li", "O", "O", "O", "O", "O", "C", "C", "C", "C", "C", "O", "O", "O", "O", "O", "O", "O", "O", "O", "O", "Li", "Li", "Li", "Li", "Li", "Li", "Li", "Li", "Li", "Li", "O", "O", "O", "O", "O", "C", "C", "C", "C", "C", "O", "O", "O", "O", "O", "O", "O", "O", "O", "O", "Li", "Li", "Li", "Li", "Li", "Li", "Li", "Li", "Li", "Li", "O", "O", "O", "O", "O", "C", "C", "C", "C", "C", "O", "O", "O", "O", "O", "O", "O", "O", "O", "O", "Li", "Li", "Li", "Li", "Li", "Li", "Li", "Li", "Li", "Li", "O", "O", "O", "O", "O", "C", "C", "C", "C", "C", "O", "O", "O", "O", "O", "O", "O", "O", "O", "O", "Li", "Li", "Li", "Li", "Li", "Ir", "Ir", "Ir", "Ir", "Ir", "Ir", "Ir", "Ir", "Ir", "Ir", "Ir", "Ir", "Ir", "Ir", "Ir", "Ir", "Ir", "Ir", "Ir", "Ir", "Ir", "Ir", "Ir", "Ir", "Ir", "Ir", "Ir", "Ir", "Ir", "Ir", "Ir", "Ir", "Ir", "Ir", "Ir", "Ir", "Ir", "Ir", "Ir", "Ir", "Ir", "Ir", "Ir", "Ir", "Ir", "Ir", "Ir", "Ir", "Ir", "Ir", "Ir", "Ir", "Ir", "Ir", "Ir", "Ir", "Ir", "Ir", "Ir", "Ir"], "positions_angstrom": [[-1.909, 10.845, 5.521], [0.635, 6.586, 5.521], [-4.203, 6.586, 5.521], [3.178, 2.327, 5.521], [-1.66, 2.327, 5.521], [-2.585, 12.568, 5.5], [-0.042, 8.308, 5.5], [-4.88, 8.308, 5.5], [2.502, 4.049, 5.5], [-2.336, 4.049, 5.5], [-4.296, 9.418, 5.733], [-1.753, 5.158, 5.733], [0.542, 9.418, 5.733], [0.791, 0.899, 5.733], [3.085, 5.158, 5.733], [-7.231, 6.263, 5.687], [2.445, 6.263, 5.687], [-2.393, 6.263, 5.687], [-4.937, 10.522, 5.687], [0.15, 2.003, 5.687], [-3.03, 9.427, 6.04], [-0.486, 5.168, 6.04], [-5.324, 5.168, 6.04], [-7.868, 9.427, 6.04], [4.352, 5.168, 6.04], [-6.618, 7.97, 6.153], [-4.075, 3.711, 6.153], [-1.78, 7.97, 6.153], [5.601, 3.711, 6.153], [0.763, 3.711, 6.153], [-2.769, 9.59, 8.017], [-0.225, 5.33, 8.017], [-5.063, 5.33, 8.017], [-7.607, 9.59, 8.017], [4.613, 5.33, 8.017], [-6.335, 8.151, 8.146], [-3.791, 3.892, 8.146], [-1.497, 8.151, 8.146], [5.884, 3.892, 8.146], [1.046, 3.892, 8.146], [-2.791, 12.398, 8.468], [-0.247, 8.139, 8.468], [-5.085, 8.139, 8.468], [2.296, 3.88, 8.468], [-2.542, 3.88, 8.468], [-2.132, 11.307, 8.451], [0.411, 7.048, 8.451], [-4.427, 7.048, 8.451], [2.955, 2.788, 8.451], [-1.883, 2.788, 8.451], [-4.503, 9.242, 8.811], [-1.959, 4.982, 8.811], [0.335, 9.242, 8.811], [0.584, 0.723, 8.811], [2.879, 4.982, 8.811], [-7.464, 6.793, 8.936], [2.212, 6.793, 8.936], [-2.626, 6.793, 8.936], [-5.169, 11.053, 8.936], [-0.082, 2.534, 8.936], [-4.11, 9.392, 10.758], [-1.57, 5.145, 10.772], [0.723, 9.416, 10.759], [0.948, 0.858, 10.796], [3.244, 5.137, 10.769], [-7.111, 6.966, 10.916], [2.594, 6.947, 10.897], [-2.236, 6.962, 10.892], [-4.769, 11.206, 10.92], [0.3, 2.668, 10.943], [-6.518, 8.065, 11.253], [-3.949, 3.792, 11.225], [-1.652, 8.065, 11.232], [5.698, 3.79, 11.321], [0.889, 3.775, 11.264], [-2.31, 9.156, 11.247], [0.244, 4.872, 11.241], [-4.595, 4.889, 11.212], [-7.171, 9.16, 11.28], [5.026, 4.872, 11.32], [-2.998, 12.312, 11.735], [-0.399, 8.053, 11.551], [-5.263, 8.049, 11.563], [2.139, 3.762, 11.603], [-2.7, 3.773, 11.56], [-1.704, 10.858, 11.768], [0.858, 6.6, 11.687], [-3.98, 6.602, 11.688], [3.422, 2.331, 11.737], [-1.447, 2.328, 11.745], [-2.668, 12.489, 13.743], [-0.058, 8.284, 13.532], [-4.956, 8.26, 13.542], [2.437, 4.056, 13.568], [-2.403, 4.0, 13.534], [-1.424, 11.039, 13.74], [1.172, 6.79, 13.653], [-3.684, 6.82, 13.64], [3.744, 2.631, 13.775], [-1.17, 2.516, 13.736], [-7.283, 6.842, 13.987], [2.43, 6.832, 13.975], [-2.411, 6.814, 13.907], [-4.979, 11.044, 14.203], [0.078, 2.547, 14.081], [-4.291, 10.004, 14.025], [-1.771, 5.708, 13.91], [-6.59, 5.769, 13.994], [0.684, 1.432, 14.317], [3.098, 5.74, 14.05], [-6.737, 7.981, 14.205], [-4.143, 3.701, 14.194], [-1.811, 7.914, 14.148], [5.502, 3.578, 14.81], [0.695, 3.655, 14.19], [-2.48, 9.61, 14.419], [0.026, 5.43, 14.303], [-4.788, 5.45, 14.361], [-7.381, 9.722, 14.523], [4.866, 5.455, 14.564], [3.366, 8.9, 17.187], [1.63, 6.914, 17.207], [7.069, 9.182, 17.208], [1.396, 10.608, 17.195], [-0.327, 8.62, 17.194], [5.084, 10.887, 17.194], [-0.594, 12.307, 17.194], [-2.301, 10.313, 17.208], [3.102, 12.6, 17.191], [-2.574, 14.026, 17.165], [-4.302, 12.015, 17.034], [1.102, 14.286, 17.209], [5.351, 7.202, 17.192], [-6.301, 13.749, 17.201], [-0.855, 16.011, 17.19], [5.22, 9.044, 19.086], [3.504, 7.054, 19.087], [1.787, 5.068, 19.093], [3.234, 10.742, 19.078], [1.519, 8.762, 19.088], [-0.199, 6.773, 19.09], [1.256, 12.455, 19.093], [-0.467, 10.467, 19.086], [-2.184, 8.479, 19.086], [-0.735, 14.157, 19.08], [-2.459, 12.174, 19.059], [-4.164, 10.194, 19.062], [-2.725, 15.849, 19.086], [-4.432, 13.864, 19.052], [-6.141, 11.887, 19.067], [3.37, 8.903, 21.073], [1.655, 6.915, 21.073], [7.071, 9.187, 21.073], [1.385, 10.607, 21.073], [-0.33, 8.619, 21.073], [5.086, 10.891, 21.073], [-0.6, 12.31, 21.073], [-2.315, 10.323, 21.073], [3.101, 12.594, 21.073], [-2.584, 14.014, 21.073], [-4.3, 12.026, 21.073], [1.116, 14.298, 21.073], [5.355, 7.199, 21.073], [-6.285, 13.73, 21.073], [-0.869, 16.002, 21.073], [5.221, 9.045, 22.99], [3.505, 7.057, 22.99], [1.789, 5.07, 22.99], [3.236, 10.749, 22.99], [1.52, 8.761, 22.99], [-0.196, 6.774, 22.99], [1.251, 12.452, 22.99], [-0.465, 10.465, 22.99], [-2.181, 8.477, 22.99], [-0.734, 14.156, 22.99], [-2.45, 12.168, 22.99], [-4.166, 10.181, 22.99], [-2.719, 15.86, 22.99], [-4.435, 13.872, 22.99], [-6.151, 11.884, 22.99]]}, "notes_on_the_results": {"warnings": ["The ceramic's top, from which the height is taken, is at its highest O, and 0.60 Å above the bare face's. Of the atoms in its outer 1 Å, 3 of 15 O have risen by 0.13 to 0.60 Å, 6 of 10 Li have risen by 0.15 to 0.39 Å and 2 of 5 C have risen by 0.12 to 0.25 Å. The rest have kept their heights within 0.1 Å."]}, "run_times": ["search of a film's placings with PET-MAD (180 atoms): 138 s on 16 vCPUs (AMD EPYC).", "r²SCAN+rVV10 relaxation of a slab, 5 runs (60 to 180 atoms): 45 to 581 s each on 16 vCPUs (AMD EPYC, Intel Xeon).", "r²SCAN+rVV10 levels of a slab (180 atoms): 110 s on 16 vCPUs (AMD EPYC)."]}